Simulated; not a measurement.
{"property": "formation energy and charge levels of a defect in a 2D semiconductor or insulator", "host": "monolayer SnS₂ (1T)", "formula": "SnS2", "defect": "an adatom of Cl", "symbol": "Cl_ad", "series": ["Adatoms on monolayer SnS₂, with what is put in changing", "Monolayers with Cl as an adatom, with the host changing"], "method": "Plane-wave PAW DFT in our DFT code, on a free-standing monolayer that repeats only in its plane, with no symmetry and no vibrations. r²SCAN+rVV10 made 82 rough relaxations in a cell of 36 sites at one k-point, from different sites, remade bonds, random moves and net spins, and from the lowest neutral shapes among 120 relaxations in the learned potential PET-MAD and in another. r²SCAN+rVV10 relaxed the lowest few at each charge in the main cell of 108 sites at Γ, and HSE06, which has no dispersion here, relaxed the lowest few of those, and each charge's shape at the next. r²SCAN+rVV10 also tried HSE06's lowest. rev-vdW-DF2 relaxed only r²SCAN+rVV10's lowest, or failing that HSE06's. Each of these three functionals has its own lattice, which is held. Forces were brought under 0.025 eV/Å. The charges from −2 to +2 were tried. The screened hybrid is a single point on HSE06's structure. It is r²SCAN with a share of exact exchange that follows the sheet's calculated screening, from 13% at short range to 100% at long range. Spin–orbit coupling is only in the values that name it, which are single points with any moment along the normal. Each listed charge's lowest state in the main cell was tested by our DFT code's search for lower electronic states. A charged cell is corrected to a lone defect by our own form of the dielectric-slab correction (after Komsa and others, Phys. Rev. X 4, 031044), with r²SCAN+rVV10's static polarisabilities and the far atoms' potentials.", "lab_check_and_known_error": "This kind missed its lab check for levels, sites and ionisation energies, and passed it for the type of doping. The levels were measured by tunnelling in Mo and W dichalcogenides on substrates, while these sheets are free, and are themselves uncertain by 0.1 to 0.35 eV. With spin–orbit shifts added, HSE06's one-electron levels missed 21 measured depths by 0.30 eV on average (14% of the gap, against a mark of 10%), mostly by being shallower, and ordered 87% of clearly different pairs rightly. Its charge transition levels missed 12 by 0.29 eV (15%), the screened hybrid's by 0.27 (14%), and both ordered only 55% rightly. HSE06 had the measured type of doping in 24 of 26 cases, and the site, shape or spin in 10 of 14, some of them measured on thicker crystals, and two hosts' ionisation energies missed by 3% on average. Before doubtful measurements were set aside those were 25 of 29, 10 of 15 and, for three hosts, 6%. No formation energy was checked against a measurement. In r²SCAN+rVV10, and mostly in Mo and W dichalcogenides, a cell about twice as large moved formation energies and levels by 0.02 eV on average (under 1% of the mean energy or gap), though a shallow carrier's can move by 0.2. In that functional VASP repeated 49 formation energies to 0.02 eV on average (0.7% of their mean size), and 99 levels to under 0.01 eV (0.3% of the gap). In 59 cases from across this kind, a search with three times the starts found an HSE06 state that was over 0.1 eV lower (4% of a typical gap) at 10 of 195 charges, by up to 0.85 eV, though at none in a Mo or W dichalcogenide.", "definitions": "A defect counts as named while its guests stay near their sites and no other atom leaves its own by most of a bond. Other defects of the same atoms, such as swaps, weren't searched in full. Charge transition levels are thermodynamic, between the lowest shapes and spins found at each charge, and include the weakly screened energy of charging a sheet in vacuum. Of the band gaps, only the screened hybrid's and G₀W₀'s have that energy too, so a level just beyond another method's edge (a negative depth) can be inside a free sheet's gap. The screened hybrid's depths can be a few tenths of an eV too large, as its gap is mostly wider than G₀W₀'s and lacks spin–orbit coupling. A substrate or a dielectric would narrow the gap, and make donors and acceptors shallower. A carrier spreads over the cell if its mean weight on the outer half of the atoms is over 60% of that on all. A charge that is only such a carrier isn't counted, and a method that doesn't hold a charge has no value for its levels. A defect that is positive at mid-gap acts as a donor, and one that is negative as an acceptor, while a neutral one may still be a deep trap. There two charges are given where a level lies within 0.1 eV, and a neutral defect's spread carrier counts as given up. The screening length is 2π times the in-plane polarisability. One-electron levels are Kohn–Sham eigenvalues above that method's valence band, aligned by the far atoms with no charge correction. They're among the ten bands on either side of the last filled one, less those that spread over the cell. Without spin or spin–orbit coupling each holds two electrons. HSE06's solid reservoirs have r²SCAN+rVV10's cells, which are scaled to its own minimum unless they hold layers, chains or molecules. In a limit that is rich in one of the host's elements, the monolayer sets the other's, and no further compound is considered. A method in which the monolayer is unstable against its elements has no such limits. Heights count from the bent sheet, and nearest atoms are in Å from the defect's middle, with z along the normal. Moments are Hirshfeld's. A small v is a vacancy.", "notes": ["At the charge +2, r²SCAN+rVV10 didn't hold a further hole at the defect.", "At the charge -2, r²SCAN+rVV10 didn't hold a further electron at the defect."], "host_values": {"lattice_constants_Å": {"HSE06": [3.66], "r²SCAN+rVV10": [3.655], "rev-vdW-DF2": [3.683]}, "bonds_in_HSE06_Å": {"Sn–S": [2.56]}, "band_gap_eV": {"HSE06": 2.52, "screened hybrid": 3.58, "r²SCAN+rVV10": 1.95, "rev-vdW-DF2": 1.48, "r²SCAN+rVV10 with spin–orbit coupling": 1.96, "G₀W₀ from r²SCAN, on HSE06's structure": 3.38}, "valence_band_from_the_vacuum_eV": {"HSE06": -7.44, "screened hybrid": -8.03, "r²SCAN+rVV10": -7.11, "rev-vdW-DF2": -6.95, "r²SCAN+rVV10 with spin–orbit coupling": -7.11}, "static_screening_length_in_r²SCAN+rVV10_Å": 46.2, "carriers_trapped_by_the_perfect_sheet": {"about": "In the same cells and methods, the sheet with no defect was searched for a pair of holes or of electrons that traps itself, from joined atoms and broken bonds, and in HSE06 for a single carrier, from a few distortions. A positive depth means that they are lower trapped than in the band, and a negative one that the state is metastable. No barrier to trapping was calculated, and none of this was checked against a measurement.", "states": [{"carriers": "two holes", "structure_in_HSE06": "Of the host's atoms, these have drawn together: S–S from 3.66 to 2.11 Å. Of the host's atoms, these have drawn apart: S–Sn from 2.56 to 3.73 Å and S–Sn from 2.56 to 3.74 Å. The sheet bends by 0.2 Å across the cell.", "transition": "(+2/0)", "above_the_valence_band_eV": {"HSE06": 0.08, "screened hybrid": 0.51, "r²SCAN+rVV10": -0.37}}]}, "formation_energy_eV_per_formula_unit": {"HSE06": -1.36, "r²SCAN+rVV10": -1.38, "rev-vdW-DF2": -1.11}}, "formation_energy_when_neutral_eV": {"from Cl₂ gas": {"HSE06": 0.82, "r²SCAN+rVV10": 0.55, "rev-vdW-DF2": 0.45}}, "energy_released_as_the_free_neutral_atom_joins_the_sheet_eV": {"HSE06": 0.49, "r²SCAN+rVV10": 0.76, "rev-vdW-DF2": 0.97}, "charge_with_the_Fermi_level_at_mid_gap": {"HSE06": "+1", "screened hybrid": "+1", "r²SCAN+rVV10": "+1", "rev-vdW-DF2": "+1"}, "charges_stable_within_the_gap": {"HSE06": [1, -1], "screened hybrid": [1, -1]}, "charge_transition_levels": [{"transition": "(+1/0)", "from_the_vacuum_eV": {"HSE06": -5.69, "screened hybrid": -5.83, "r²SCAN+rVV10": -5.86, "rev-vdW-DF2": -5.92, "r²SCAN+rVV10 with spin–orbit coupling": -5.86}, "above_the_valence_band_eV": {"HSE06": 1.75, "screened hybrid": 2.19, "r²SCAN+rVV10": 1.25, "rev-vdW-DF2": 1.03, "r²SCAN+rVV10 with spin–orbit coupling": 1.25}, "below_the_conduction_band_eV": {"HSE06": 0.77, "screened hybrid": 1.39, "r²SCAN+rVV10": 0.7, "rev-vdW-DF2": 0.46, "r²SCAN+rVV10 with spin–orbit coupling": 0.7}, "notes_on_the_results": {"caution": ["In HSE06 the charge 0 is never the lowest (negative U)."]}}, {"transition": "(0/-1)", "from_the_vacuum_eV": {"HSE06": -5.89, "screened hybrid": -5.91, "r²SCAN+rVV10": -5.72, "rev-vdW-DF2": -5.7, "r²SCAN+rVV10 with spin–orbit coupling": -5.72}, "above_the_valence_band_eV": {"HSE06": 1.55, "screened hybrid": 2.12, "r²SCAN+rVV10": 1.39, "rev-vdW-DF2": 1.24, "r²SCAN+rVV10 with spin–orbit coupling": 1.39}, "below_the_conduction_band_eV": {"HSE06": 0.97, "screened hybrid": 1.47, "r²SCAN+rVV10": 0.56, "rev-vdW-DF2": 0.24, "r²SCAN+rVV10 with spin–orbit coupling": 0.57}, "notes_on_the_results": {"caution": ["In HSE06 the charge 0 is never the lowest (negative U)."]}}, {"transition": "(+1/-1)", "from_the_vacuum_eV": {"HSE06": -5.79, "screened hybrid": -5.87, "r²SCAN+rVV10": -5.79, "rev-vdW-DF2": -5.81, "r²SCAN+rVV10 with spin–orbit coupling": -5.79}, "above_the_valence_band_eV": {"HSE06": 1.65, "screened hybrid": 2.16, "r²SCAN+rVV10": 1.32, "rev-vdW-DF2": 1.14, "r²SCAN+rVV10 with spin–orbit coupling": 1.32}, "below_the_conduction_band_eV": {"HSE06": 0.87, "screened hybrid": 1.43, "r²SCAN+rVV10": 0.63, "rev-vdW-DF2": 0.35, "r²SCAN+rVV10 with spin–orbit coupling": 0.64}}], "agreement_of_the_methods": "HSE06, r²SCAN+rVV10 and rev-vdW-DF2 agree on the sign of the formation energy from the elements, and span 0.37 eV, or 45% of the largest. HSE06, screened hybrid, r²SCAN+rVV10 and rev-vdW-DF2 agree on its charge at mid-gap. From the vacuum, the 4 functionals' (+1/0) levels span 0.23 eV, or 9% of HSE06's gap. From the vacuum, the 4 functionals' (0/-1) levels span 0.21 eV, or 8% of HSE06's gap. From the vacuum, the 4 functionals' (+1/-1) levels span 0.08 eV, or 3% of HSE06's gap.", "states": [{"charge": 1, "method": "HSE06", "net_spin_μB": 0, "structure": "One Cl lies 1.95 Å beyond the sheet's outer plane of atoms, in line with a site of S along the normal, with 1 S at 1.99 Å.", "Bader_charges_e": ["Cl -0.16"], "one_electron_levels_in_the_gap_eV": {"HSE06": [], "r²SCAN+rVV10 with spin–orbit coupling": []}, "charge_correction_eV": 0.63, "nearest_atoms": ["Cl 0.00 0.00 3.40", "S -0.01 -0.01 1.42", "Sn 1.95 1.13 -0.05", "Sn -0.01 -2.28 -0.05", "Sn -1.98 1.13 -0.05", "S 3.66 0.01 1.45", "S 1.84 3.16 1.45", "S 1.81 -3.20 1.45", "S -1.87 3.16 1.45", "S -1.83 -3.19 1.45", "S -3.68 0.01 1.45"]}, {"charge": 0, "method": "HSE06", "net_spin_μB": 1, "structure": "One Cl lies 2.22 Å beyond the sheet's outer plane of atoms, leaning from its nearest atom, with 1 S at 2.42 Å.", "largest_moments_μB": ["Cl 0.53", "S 0.26", "S 0.06", "S 0.06", "Sn 0.06"], "Bader_charges_e": ["Cl -0.30"], "one_electron_levels_in_the_gap_eV": {"HSE06": ["0.80: up, filled, 56% on S, 36% on Cl, 7% on Sn", "2.45: down, empty, 58% on S, 26% on Sn, 16% on Cl"], "r²SCAN+rVV10 with spin–orbit coupling": ["0.05: filled", "0.84: filled", "1.80: empty"]}, "nearest_atoms": ["Cl 0.00 0.00 3.68", "S -0.85 0.49 1.47", "S 1.01 -2.71 1.47", "S 2.85 0.48 1.47", "Sn -0.82 -1.66 0.03", "Sn 1.03 1.55 0.03"], "next_states_found": [{"higher_by_eV": {"HSE06": 0.33}, "net_spin_μB": 1, "structure": "One Cl lies 1.96 Å beyond the sheet's outer plane of atoms, in line with a site of S along the normal, with 1 S at 1.99 Å."}, {"higher_by_eV": {"HSE06": 0.54}, "net_spin_μB": 1, "structure": "One Sn lies 2.07 Å along the normal from a site of Sn, with 1 Cl at 2.32 Å and 3 S at 2.41 Å. From it, that site's other neighbours are 3 S at 4.04 (×2) and 4.09 Å. One Cl lies 2.94 Å beyond the sheet's outer plane of atoms, in line with a site of Sn along the normal, with 1 Sn at 2.32 Å."}]}, {"charge": -1, "method": "HSE06", "net_spin_μB": 0, "structure": "One Sn lies 2.00 Å along the normal from a site of Sn, with 1 Cl at 2.35 Å and 3 S at 2.41 Å. From it, that site's other neighbours are 3 S at 4.02 Å. One Cl lies 2.89 Å beyond the sheet's outer plane of atoms, in line with a site of Sn along the normal, with 1 Sn at 2.35 Å.", "Bader_charges_e": ["Sn +1.72", "Cl -0.59"], "one_electron_levels_in_the_gap_eV": {"HSE06": ["0.42 (×2): filled, 94% on S, 6% on Sn"], "r²SCAN+rVV10 with spin–orbit coupling": ["0.06 (×4): filled", "0.54 (×4): filled"]}, "charge_correction_eV": 0.66, "nearest_atoms": ["Sn 0.00 0.00 2.05", "Cl 0.00 0.00 4.40", "S 0.00 2.38 1.70", "S 2.06 -1.19 1.70", "S -2.06 -1.19 1.70", "S 0.00 -2.12 -1.36", "S 1.84 1.06 -1.35", "S -1.84 1.06 -1.36", "Sn -1.87 3.11 -0.04", "Sn -1.75 -3.17 -0.04", "Sn -3.63 0.07 -0.04", "Sn 1.75 -3.17 -0.04", "Sn 3.62 0.07 -0.04", "Sn 1.87 3.11 -0.04"], "next_states_found": [{"higher_by_eV": {"HSE06": 0.66}, "net_spin_μB": 0, "structure": "One Cl lies 2.01 Å beyond the sheet's outer plane of atoms, in line with a site of S on the sheet's far side along the normal, with 3 S at 2.96 Å. No covalent bond's length joins the Cl to the sheet."}]}], "lowest_neutral_shapes_of_the_search": [{"method": "r²SCAN+rVV10, roughly, in the small cell", "above_the_lowest_eV": 0.0, "net_spin_μB": 1, "structure": "One Cl lies 2.14 Å beyond the sheet's outer plane of atoms, leaning from its nearest atom, with 1 S at 2.39 Å."}, {"method": "r²SCAN+rVV10, roughly, in the small cell", "above_the_lowest_eV": 0.55, "net_spin_μB": 1, "structure": "One Sn lies 2.05 Å along the normal from a site of Sn, with 1 Cl at 2.33 Å and 3 S at 2.42 Å. From it, that site's other neighbours are 3 S at 3.98, 4.01 and 4.03 Å. One Cl lies 2.92 Å beyond the sheet's outer plane of atoms, in line with a site of Sn along the normal, with 1 Sn at 2.33 Å."}, {"method": "r²SCAN+rVV10, roughly, in the small cell", "above_the_lowest_eV": 0.86, "net_spin_μB": 1, "structure": "One Cl lies 1.23 Å beyond the sheet's outer plane of atoms, leaning from its nearest atom, with 1 Sn at 2.60 Å. Of the host's atoms, these have drawn apart: S–Sn from 2.57 to 3.64 Å. The sheet bends by 0.2 Å across the cell."}], "run_times": ["r²SCAN+rVV10 single point in our DFT code (36 atoms): 12 s on 4 vCPUs (AMD EPYC).", "r²SCAN+rVV10 rough relaxations of the search, up to eight in turn, in our DFT code, 16 runs (37 atoms): 67 to 6,495 s each on 4 vCPUs (AMD EPYC, Intel Xeon).", "relaxations with a learned potential, and not DFT (37 atoms): 18 s on one shared H100.", "relaxations with the learned potential PET-MAD, and not DFT (37 atoms): 75 s on 16 vCPUs (Intel Xeon).", "r²SCAN+rVV10 single point in our DFT code, 5 runs (108 to 109 atoms): 27 to 91 s each on 16 vCPUs (AMD EPYC).", "r²SCAN+rVV10 relaxation in our DFT code, 7 runs (109 atoms): 68 to 794 s each on 16 vCPUs (AMD EPYC, Intel Xeon).", "HSE06 single point in our DFT code (108 atoms): 14 s on one H100.", "HSE06 relaxation in our DFT code, 6 runs (109 atoms): 11 to 35 s each on one H200.", "HSE06 relaxation in our DFT code (109 atoms): 15 s on one H100.", "HSE06 search for a lower electronic state in our DFT code, 2 runs (109 atoms): 27 to 28 s each on one H200.", "r²SCAN+rVV10 search for a lower electronic state in our DFT code, 3 runs (109 atoms): 125 to 180 s each on 16 vCPUs (AMD EPYC).", "screened hybrid single point in our DFT code (108 atoms): 26 s on one H200.", "screened hybrid single point with a search for a lower electronic state in our DFT code, 3 runs (109 atoms): 33 to 68 s each on one H200.", "rev-vdW-DF2 single point in our DFT code (108 atoms): 23 s on 16 vCPUs (AMD EPYC).", "rev-vdW-DF2 relaxation with a search for a lower electronic state in our DFT code, 3 runs (109 atoms): 69 to 218 s each on 16 vCPUs (AMD EPYC).", "r²SCAN+rVV10 spin–orbit single point in our DFT code (108 atoms): 13 s on one H200.", "r²SCAN+rVV10 spin–orbit single point with a search for a lower electronic state in our DFT code, 3 runs (109 atoms): 11 to 24 s each on one H200.", "HSE06 search for a lower electronic state in our DFT code (109 atoms): 31 s on one H100."]}